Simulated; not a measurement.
{"formula": "Sm2Ti2O5S2", "space_group": "I4/mmm", "property": "point defect", "of": {"defect": "Nb on Ti's site"}, "method": {"name": "DD-RSH-CAM supercell at one k-point, with the atoms held where r²SCAN left them after a search in PBEsol, and corrected for its size", "program": "VASP 6.6.1, with our DFT code for the band gap and the permittivities, and pydefect 0.10.1 for the correction", "known_error": "Seventeen donors' levels were 0.19 eV from measured ones on average, but the six deeper than 0.1 eV were 0.4 off and the worst 1.7."}, "notes": ["Charges from +1 to −1 were calculated, in a supercell of 99 atoms whose images lie 11.4 Å apart. There, at one mean-value k-point, away from Γ, VASP relaxed ten defect structures with PBEsol, and then, with r²SCAN, the best at each charge that the defect held. A relaxation stops, often at its first step in the second functional, once it is predicted to gain under 4 meV more in the first or 8 meV in the second, and that gain is counted. One that runs out of steps may have up to 50 meV left. The size correction (after Kumagai and Oba) uses a static permittivity of 24 to 59 by axis.", "Only the nearest neighbours are listed, so longer bonds may be left out.", "The remaining notes are on the crystal's structure and ground state.", "Sm is calculated as trivalent, with its 4f electrons held in the core, so their moment and levels are left out. Its PAW file is pslibrary's, regenerated with an added f projector that was set by agreement with VASP.", "Sm's empty 4f level may really lie below the conduction band, and narrow the gap.", "The gap in r²SCAN is typically 20 to 30% too narrow, by our tests."], "caution": "Some of these results are doubtful; see the notes after them.", "values": {"host_band_gap_eV": 2.7, "stable_charges": [1, 0], "transition_levels": [{"charges": "+1/0", "above_valence_band_eV": null, "below_conduction_band_eV": null}]}, "structure": {"cell": {"a": 3.816, "c": 23.136}, "sites": [["Sm", "4e", 0, 0, 0.3344], ["Ti", "4e", 0, 0, 0.0776], ["O", "2a", 0, 0, 0], ["O", "8g", 0, 0.5, 0.0972], ["S", "4e", 0, 0, 0.2038]], "relaxed_in": "r²SCAN", "starting_structure": "a measured one from the Crystallography Open Database"}, "ground_state": {"method": "r²SCAN", "program": "our DFT code", "energy_above_hull_meV_per_atom": 0, "magnetic_order_without_4f_moments": "none"}, "notes_on_the_results": {"notes": ["VASP then ran DD-RSH-CAM on two of the defect's structures and on the perfect cell, with the atoms held. Those are the states that were stable in r²SCAN or might become so, with any other spin that lay lowest in PBEsol but that neither of the two could hold, and the hybrid hasn't tested any other charge. The valence-band top is the perfect cell's highest level, moved by r²SCAN's step from its k-point to the true top, and the gap of 2.7 eV is DD-RSH-CAM's by our DFT code. The 4f electrons of Sm are held in the core, so any band edge, level or trapping that they would bring is left out. DD-RSH-CAM's share of exact exchange falls from 100% at short range to 16% at long range, which is the inverse of the crystal's electronic permittivity, and is half way between at 0.4 Å. Where a band edge is made of d levels whose shell isn't full, DD-RSH-CAM's gap can be far too wide: by 1 to 3 eV in the monoxides from MnO to NiO (Liu et al., 2020, J. Phys.: Condens. Matter 32, 015502). In our tests it is 0.7 eV too wide in TiO₂, whose shell is empty, and in LiCoO₂, whose cobalt has no moment, it is 6.5 eV where HSE06 gives 4.2.", "A carrier that is widely spread in r²SCAN isn't shown to be localised in the hybrid. In so small a cell its exchange with itself and the size correction then make its level too deep, so that isn't settled.", "As the Fermi level rises through the gap, the defect's charge goes from +1 to 0. (+1/0) isn't settled, and came out 2.17 eV above the valence-band top and 0.53 eV below the conduction-band bottom. No negative state was found to be stable in the gap.", "Counting from the valence-band top, the study from r²SCAN's energies, in HSE06's gap of 2.0 eV, has (+1/0) shallow, under 0.01 eV from the conduction-band bottom by a hydrogen-like model.", "At a charge of +1, it has 5 O at 1.84 to 1.98 Å, where Ti had 5 O at 1.80 to 1.96 Å. At a charge of 0, with one unpaired electron, it has 5 O at 1.85 to 1.99 Å, where Ti had 5 O at 1.80 to 1.96 Å.", "Where Nb has a partly filled d or f shell, its levels are less sure, since its structures and spins come from semilocal functionals, and a hybrid too can misplace such a shell. At a charge of −1 the extra electrons spread widely from each of the search's usual starting structures that settled in PBEsol, whose conduction band lies too low. So four distorted starting structures were relaxed again at a k-point where that band lies 0.45 eV higher. None gave a settled structure with those electrons localised in the gap. A DX centre isn't ruled out."]}, "run_times": {"this_property": ["Our DFT code, r²SCAN DFPT permittivity and Born charges with their ground state (11 atoms, 128 k-points, 512-point k-mesh for the field's response in a reduced basis, 1,536-point k-mesh for the sum of the electric susceptibility): 4.2 min on 16 vCPUs (Intel Xeon).", "Our DFT code, RPA@r²SCAN dielectric matrix at one q-point with its ground state (11 atoms, 9 k-points, 703 empty bands, 150 eV screening cutoff): 14 s on 16 vCPUs (AMD EPYC).", "Our DFT code, DD-RSH-CAM single point (11 atoms, 147 k-points): 59 s on 16 vCPUs (AMD EPYC).", "Our DFT code, DD-RSH-CAM's screened stand-in single point with band energies (11 atoms, 147 k-points, bands at 1 k-point): 72 s on 16 vCPUs (AMD EPYC).", "Our DFT code, r²SCAN single point (11 atoms, 49 k-points): 6 s on 4 vCPUs (AMD EPYC).", "Our DFT code, HSE06 single point with band energies (11 atoms, 147 k-points, bands at 1 k-point): 1.9 min on 16 vCPUs (AMD EPYC).", "Our DFT code, r²SCAN single point with band energies (11 atoms, 144 k-points, bands at 4 k-points): 11 s on 4 vCPUs (AMD EPYC).", "Our DFT code, r²SCAN DFPT Γ-point phonons, permittivity and Born charges with their ground state (11 atoms, 128 k-points, 512-point k-mesh for the field's response in a reduced basis, 1,536-point k-mesh for the sum of the electric susceptibility): 7.8 min on 16 vCPUs (AMD EPYC).", "pydefect, finite-size charge corrections, 13 runs: 2 to 4 s each on 4 vCPUs (Intel Xeon), summing to 31 s.", "Its runs, timed or not, include those on the perfect crystal, and the semilocal search for the defect's structures."]}}